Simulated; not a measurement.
{"formula": "Ba3Al2As4", "space_group": "Pnma", "property": "surface energy and band edges", "of": {"face": "(0 0 1)", "termination": "Ba, with As at 0.76 Å beneath it as cut"}, "method": {"name": "r²SCAN+rVV10 on a slab, with HSE06 for the band edges that are marked so", "program": "dft", "known_error": "In our tests on ten faces, ionisation energies were on average 0.4 eV off in HSE06 and 0.8 in r²SCAN, and up to 1.1 and 1.7 too low (MgO), and seven faces' affinities 0.3 and 0.4 eV off on average, and up to 0.9 and 1.2; the surface energy is untested."}, "notes": ["The cut breaks 16.0 Ba–As (3.23 to 3.42 Å) bonds per nm², for the two new faces together.", "The slab is bare and stoichiometric. A learned potential (PET-OMat) chose its cut and starting positions, from which r²SCAN+rVV10 relaxed it, with its middle held. A reconstruction may have been missed.", "The remaining notes are on the crystal's structure and ground state.", "The gap in r²SCAN+rVV10 is typically 20 to 30% too narrow, by our tests."], "structure": {"cell": {"a": 7.441, "b": 11.796, "c": 11.88}, "sites": [["Ba", "4c", 0.0934, 0.25, 0.2384], ["Ba", "8d", 0.0807, 0.076, 0.8622], ["Al", "8d", 0.0593, 0.1256, 0.5374], ["As", "4c", 0.3148, 0.25, 0.4721], ["As", "4c", 0.4075, 0.25, 0.8258], ["As", "8d", 0.158, 0.559, 0.6136]], "relaxed_in": "r²SCAN+rVV10", "starting_structure": "a calculated one from the Materials Project", "slab": {"atoms": 72, "thickness_A": 23.8, "surface_cell": {"a": 7.44, "b": 11.8, "gamma": 90.0}}}, "values": {"surface_energy_J_per_m2": 0.78, "ionisation_energy_eV": 3.01, "electron_affinity_eV": 1.58, "ionisation_energy_hse06_eV": 3.14, "electron_affinity_hse06_eV": 1.39, "gap_at_face_eV": 1.43, "tensile_surface_stress_averaged_over_directions_N_per_m": 0.5, "outer_atoms_move_out_from_slab_middle_A": {"Ba": -0.28}}, "ground_state": {"method": "r²SCAN+rVV10", "program": "dft", "energy_above_hull_meV_per_atom": 0, "magnetic_order": "none"}, "notes_on_the_results": {"notes": ["Another cut of this face gives 0.83 J/m².", "The remaining notes are on the crystal's structure and ground state.", "An estimate puts this formula's other structure higher. It rests on a stored DFT result in the DFT code's r²SCAN, shifted by a fit to the scale of the DFT code's r²SCAN+rVV10. Only the shift depends on a structure that a learned potential relaxed."]}, "run_times": {"this_property": ["The learned potential PET-OMat, first guess at the structure, which DFT may not use (36 atoms): 15 s on 4 vCPUs (AMD EPYC).", "The learned potential PET-OMat, screening and relaxations of candidate slabs, 4 runs: from 49 s (at most 128 atoms, 1 face) to 7.2 min (at most 128 atoms, 12 faces) on 16 vCPUs, summing to 12 min.", "r²SCAN+rVV10 relaxation in a fixed cell, 10 runs (cell with vacuum): from 29 s (36 atoms, 6 k-points, 5 steps) to 1.8 min (108 atoms, 4 k-points, 5 steps) on 16 vCPUs, summing to 9.5 min.", "r²SCAN+rVV10 single point, 17 runs: from 12 s (36 atoms, 18 k-points) to 1.7 min (108 atoms, 6 k-points, cell with vacuum) on 16 vCPUs, summing to 10 min.", "r²SCAN+rVV10 single point (36 atoms, 4 k-points, cell with vacuum): 38 s on 4 vCPUs (AMD EPYC).", "r²SCAN+rVV10 single point with band energies, 7 runs: from 11 s (36 atoms, 12 k-points, bands at 1 k-point) to 4.4 min (108 atoms, 6 k-points, bands at 14 k-points, cell with vacuum) on 16 vCPUs (AMD EPYC), summing to 15 min.", "HSE06 single point (36 atoms, 4 k-points): 21 s on 32 vCPUs (AMD EPYC).", "HSE06 single point, 5 runs (cell with vacuum): from 70 s (36 atoms, 4 k-points) to 2.6 min (72 atoms, 2 k-points) on 16 vCPUs (AMD EPYC), summing to 9.4 min.", "Together these used 15 vCPU-hours.", "These runs were for 5 cuts of its faces together."]}}